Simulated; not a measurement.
{"formula": "CaMg14ZnO16", "space_group": "P4/mmm", "property": "band gap", "method": {"name": "HSE06, without phonons or spin–orbit coupling, but for the values that name the coupling", "program": "dft", "known_error": "In our tests on crystals other than halides to which it gave 4 to 6 eV, HSE06 missed 14 measured band gaps by 0.4 eV on average, nearly always too narrow, and 28 edges of absorption by as much, either way."}, "notes": ["Whether the gap is direct is left open, since the calculated cell is nearly 16 copies of a smaller one, whose bands it folds together."], "values": {"band_gap_eV": 5.58, "gap_type": null, "least_direct_gap_eV": null, "band_gap_with_spin_orbit_eV": 5.57}, "structure": {"cell": {"a": 8.498, "c": 4.274}, "sites": [["Ca", "1a", 0, 0, 0], ["Mg", "2f", 0, 0.5, 0], ["Mg", "4j", 0.2535, 0.2535, 0], ["Mg", "4m", 0.256, 0, 0.5], ["Mg", "4o", 0.2509, 0.5, 0.5], ["Zn", "1c", 0.5, 0.5, 0], ["O", "1b", 0, 0, 0.5], ["O", "1d", 0.5, 0.5, 0.5], ["O", "2e", 0, 0.5, 0.5], ["O", "4k", 0.2505, 0.2505, 0.5], ["O", "4l", 0.2636, 0, 0], ["O", "4n", 0.2497, 0.5, 0]], "relaxed_in": "r²SCAN", "starting_structure": "a calculated one from the Materials Project"}, "ground_state": {"method": "r²SCAN", "program": "dft", "energy_above_hull_meV_per_atom": 42, "band_gap_eV": 4.54, "magnetic_order": "none"}, "notes_on_the_results": {"notes": ["The gap with spin–orbit coupling is HSE06's, less the 0.01 eV that the coupling takes from the gap in r²SCAN on this structure."]}, "run_times": {"this_property": ["HSE06 single point with band energies (32 atoms, 45 k-points, bands at 5 k-points): 26 s on 16 vCPUs (AMD EPYC).", "r²SCAN+SOC single point with band energies (32 atoms, 32 k-points, with a search for the band edges over many further k-points): 28 s on 16 vCPUs (AMD EPYC).", "Together these used 14 vCPU-minutes.", "Of these, the runs added for a study of the band edges with spin–orbit coupling (methods run: r²SCAN+SOC) used 7.5 vCPU-minutes.", "A calculation may also rest on runs that weren't added for it."]}}